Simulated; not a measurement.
{"formula": "Cu4AuSb", "space_group": "F-43m", "property": "orbital make-up of the electronic states", "method": {"name": "r²SCAN, with Löwdin's projections of the states", "program": "our DFT code", "known_error": "In our tests on 61 crystals, our DFT code and VASP agreed within 0.05 eV on a centre and 1 point on a share nine times in ten, but another choice of orbitals often changes a share by 10 to 60% of itself, and typically moves a centre by 0.1 eV, or by 0.3 for an early metal's d and 0.7 for a metal's p."}, "notes": ["Our DFT code projects the states on free atoms' orbitals, made orthogonal by Löwdin's method, and our own script averages over energy, so counts and shares are approximate.", "A shell's centre is the mean energy of the middle 80% of its filled states, over all its element's atoms, and its marks are the means around their 10% and 90% points. Its count includes its share of the bonds, so a formally empty shell has one too.", "Energies are from the Fermi level, and states are counted down to −12 eV, or −17 for Sb 5s and Sb 5p. A shell may have gaps between its marks, so its centre is a mean and needn't be a level. Weight in a distant band can pull a mark far out, and the centre too.", "Densities of states are of both spins, and are converged to about 5%, except beside narrow peaks and in dips. Those at the Fermi level are averaged over about 0.1 eV, so beside a steep edge they take in its tail.", "These states are calculated without spin–orbit coupling, which would split Au 5d and Sb 5p."], "caution": "Some of these results are doubtful; see the notes after them.", "values": {"filled_shells": {"Cu 3d": {"electrons_per_atom": 9.8, "centre_eV": -2.89, "lower_mark_eV": -4.5, "upper_mark_eV": -1.8}, "Au 5d": {"electrons_per_atom": 9.7, "centre_eV": -4.74, "lower_mark_eV": -6.1, "upper_mark_eV": -2.5}, "Sb 5s": {"electrons_per_atom": 1.8, "centre_eV": -9.37, "lower_mark_eV": -11.5, "upper_mark_eV": -1.7}, "Sb 5p": {"electrons_per_atom": 3.6, "centre_eV": -4.41, "lower_mark_eV": -7.4, "upper_mark_eV": -0.6}}, "states_at_the_fermi_level_per_eV_per_atom": 0.19, "mean_states_per_eV_per_atom_in_ranges_from_the_fermi_level": {"−1.5 to 0 eV": 0.43, "−0.3 to 0 eV": 0.28, "0 to 0.3 eV": 0.18, "0 to 1.5 eV": 0.24}, "shares_at_the_fermi_level_percent": {"Sb 5p": 26, "Cu 3d": 23, "Au 5d": 6, "Sb 5s": 3, "the rest": 43}, "states_at_the_fermi_level_per_eV_per_atom_of_its_element": {"Cu 3d": 0.066, "Au 5d": 0.065, "Sb 5s": 0.031, "Sb 5p": 0.29}}, "structure": {"cell": {"a": 7.01}, "sites": [["Cu", "16e", 0.6253, 0.6253, 0.6253], ["Au", "4a", 0, 0, 0], ["Sb", "4c", 0.25, 0.25, 0.25]], "relaxed_in": "r²SCAN", "starting_structure": "a calculated one from the Alexandria database"}, "ground_state": {"method": "r²SCAN", "program": "our DFT code", "energy_above_hull_meV_per_atom": 108, "magnetic_order": "none"}, "notes_on_the_results": {"notes": ["Within 1.5 eV of the Fermi level the density of states, per eV and atom and averaged over about 0.1 eV, is highest (0.97) at the lower end of that range. Within 1.5 eV of the Fermi level it is lowest (0.16) at +0.10 eV.", "The rest of the states lies in shells that aren't named, such as most elements' outer s, or in no orbital, as between the atoms. At the Fermi level it is so large that the named shells are a poor description. Most metals' empty p shells aren't projected on, so their neighbours' counts and shares take in part of that weight."]}, "run_times": {"this_property": ["Our DFT code, r²SCAN single point with density of states (6 atoms, 9×9×9 k-mesh, 16×16×16 k-mesh for the density of states): 63 s on 4 vCPUs (Intel Xeon)."]}}